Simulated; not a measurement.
{"formula": "Li2AuGe", "space_group": "F-43m", "property": "relaxed structure and formation energy", "method": {"name": "r²SCAN", "program": "our DFT code", "known_error": "On alloys and other crystals with few anions or none in our tests, it missed measured formation enthalpies by 0.05 eV per atom and volumes by 1.5% on average. Its competing phases and elements may have used one too. Put on one zero, their energies agreed within 0.13 meV per atom in nine of ten, but about one magnetic run in fifty ended in another state."}, "notes": ["A learned potential took the relaxation's first steps, and DFT finished it. No distortion of lower symmetry was looked for, except any that an order of spins or orbitals brings, so the crystal may be unstable against one.", "The values with spin–orbit coupling rest on a further run, with no atom moved. All the others leave it out. In our tests on six compounds, our DFT code and VASP differed by 0.01 eV per atom on average in the coupling's effect on the formation energy.", "The hull is built from a list of measured and predicted phases of these elements, in the same method. Most of those were relaxed by a learned potential and then loosely by DFT, which in a few left the potential's cell as it was.", "In our tests the cohesive energies of 22 transition metals missed by 0.4 eV per atom on average, and a compound carries its elements' errors in proportion.", "The states at the Fermi level are averaged over about 0.1 eV.", "A label such as Li1 counts that element's sites, in the structure's order.", "The formation energy is relative to bcc Li, fcc Au and diamond Ge."], "values": {"formation_energy_eV_per_atom": -0.497, "energy_above_hull_meV_per_atom": 0, "cohesive_energy_eV_per_atom": 3.11, "band_gap_eV": 0.0, "states_at_fermi_level_per_eV_per_atom": 0.25, "unenhanced_sommerfeld_coefficient_mJ_per_K2_per_mol_of_atoms": 0.58, "density_g_per_cm3": 7.99, "volume_Å3_per_atom": 14.72, "magnetic_order": "none", "formation_energy_with_spin_orbit_eV_per_atom": -0.511, "band_gap_with_spin_orbit_eV": 0.0, "states_at_fermi_level_with_spin_orbit_per_eV_per_atom": 0.25, "dimensions_of_bonding": 3, "is_polar": false, "nearest_neighbours_Å": {"Li–Au": 2.67, "Li–Ge": 2.67, "Li–Li": 2.67}, "neighbours": {"Li1": "4 Li at 2.67 Å, 4 Ge at 2.67 Å and 6 Au at 3.09 Å", "Li2": "4 Au at 2.67 Å, 4 Li at 2.67 Å and 6 Ge at 3.09 Å", "Au": "10 Li (4 at 2.67 and 6 at 3.09 Å) and 4 Ge at 2.67 Å", "Ge": "10 Li (4 at 2.67 and 6 at 3.09 Å) and 4 Au at 2.67 Å"}, "lowest_mixture_of_other_formulas": [{"formula": "Li5Au2Ge2", "space_group": "P-3m1", "share_of_atoms": 0.562, "formation_energy_eV_per_atom": -0.476, "structure_is_by_analogy": true}, {"formula": "Li3Au2Ge2", "space_group": "R-3m", "share_of_atoms": 0.438, "formation_energy_eV_per_atom": -0.445, "structure_is_from": "Alexandria"}], "energy_above_that_mixture_meV_per_atom": -34}, "measured": ["Measured at an unlisted temperature: a = 6.170 Å (Zeitschrift für Metallkunde 59, 47, 1968; COD 1510165). The relaxed volume is 0.3% larger.", "Measured: volume 14.68 Å³/atom (diffraction)."], "structure": {"cell": {"a": 6.176}, "sites": [["Li", "4a", 0, 0, 0], ["Li", "4c", 0.25, 0.25, 0.25], ["Au", "4b", 0.5, 0.5, 0.5], ["Ge", "4d", 0.75, 0.75, 0.75]], "relaxed_in": "r²SCAN", "before_relaxation": {"source": "a measured one from the Crystallography Open Database", "space_group": "F-43m", "cell": {"a": 6.17}, "sites": [["Li", "4a", 0, 0, 0], ["Li", "4c", 0.25, 0.25, 0.25], ["Au", "4b", 0.5, 0.5, 0.5], ["Ge", "4d", 0.75, 0.75, 0.75]]}}, "notes_on_the_results": {"notes": ["Another structure of this formula, one built by analogy with a form of Li₂AgGe, in space group R-3m, is level with the crystal, and has nearly the same volume.", "The relaxed crystal is itself among the listed phases, one from the Materials Project, and the Materials Project or the COD lists a sample in its space group.", "No moments survive from a start with parallel spins."]}, "run_times": {"relaxation_and_ground_state": ["Our DFT code, r²SCAN single point, 3 runs (4 atoms): from 4 s (8×8×8 k-mesh, light settings) to 5 s (8×8×8 k-mesh, spin-polarised, light settings) on 4 vCPUs (AMD EPYC), summing to 14 s.", "Our DFT code, r²SCAN relaxation, 2 runs (4 atoms, 4 steps): 5 s (9×9×9 k-mesh) and 12 s (15×15×15 k-mesh) on 4 vCPUs (AMD EPYC).", "Our DFT code, r²SCAN single point with band energies (4 atoms, 9×9×9 k-mesh, bands at 132 k-points): 8 s on 4 vCPUs (AMD EPYC).", "Our DFT code, r²SCAN single point with density of states (4 atoms, 13×13×13 k-mesh): 7 s on 4 vCPUs (AMD EPYC).", "Our DFT code, r²SCAN+SOC single point with density of states (4 atoms, 13×13×13 k-mesh): 7 s on 16 vCPUs (AMD EPYC).", "Together these used 4.9 vCPU-minutes."]}}